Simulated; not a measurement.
{"material": "amorphous SiO₂/largely crystalline HfO₂ with an oxide layer of 50% Hg and 50% Sc", "family": "dipole layers between amorphous silica and largely crystalline hafnia", "design": {"dopant": "Sc", "codopant": "Hg", "share": 50}, "added_cations_1e14_per_cm2": {"Hg": 3.63, "Sc": 3.63}, "method": "Learned potentials made this structure. NEP89 quenched the two films, and PET-MAD relaxed them, and then, with every mass set to 25 u, melted the middle of the stack at 5000 K, held it at 3200 K for 4.5 ps, cooled it to 1400 K in 9 ps and then to 100 K, and relaxed it. r²SCAN at 500 eV (PAW, Γ point, dipole correction) then relaxed it for up to 12 steps, towards 0.12 eV/Å. Atoms tagged 0 stayed where the potentials put them, and those tagged 2 moved as one body. The undoped stacks' and crystalline oxides' values were calculated beforehand in the DFT code, with the same PAW files. A threshold shift is the vacuum step of a blank, which is the same stack with a layer of HfO₂, less this stack's.", "check_against_measurements": "This method missed its check: for six elements, differences between mean shifts were 0.32 V off, where 0.25 was allowed and predicting no change gives 0.44. That supports a large change's direction, and not its size. The other quantities are unchecked. No measured shift was compared for Hg. Measured with Sc alone, in other stacks: −0.05 V for a whole film of its oxide, with fixed charge taken out (Adachi et al., ECS Transactions 11(4), 157, 2007).", "limits": "There is no silicon channel, gate metal or fixed charge, and the layer was put at the interface by hand. The potentials have no explicit long-range electrostatics. PET-MAD's energies favour large dipoles more than r²SCAN's do, so it probably exaggerates differences between layers. The slab's free faces can set its gap. The melt's height is fixed by an assumed volume for each oxide, which the added thickness mostly repeats.", "note": "This is one small glass. Its step scatters from glass to glass by 0.6 to 1.2 V, depending on the layer, so only the mean of many is a prediction. A state's shares are as the DFT code divides it among the atoms, and another division would give other shares.", "zero_of_the_shifts": "The blank only adds HfO₂ to HfO₂, which should shift nothing, yet its vacuum step lies 0.26 ± 0.05 V from that of the stack with no layer, for an unknown cause. So the zero of these shifts is unsure by about that much, and those from the blank were mostly more negative than the measured ones.", "r2SCAN": {"vacuum_step_hafnia_less_silica_eV": -1.178, "slab_gap_eV": 0.383, "highest_filled_state_shares": {"O": 0.93, "Si": 0.01, "Hf": 0.02, "Sc": 0.03, "Hg": 0.01}, "lowest_empty_state_shares": {"O": 0.52, "Si": 0.02, "Hf": 0.01, "Sc": 0.0, "Hg": 0.45}, "threshold_shift_V": -0.647, "largest_force_left_eV_per_angstrom": 1.113, "dopants": {"Hg": {"effective_coordination_number": 1.91, "oxygen_bond_angstrom": 2.052, "share_of_its_oxygens_on_Si": 0.71, "share_of_its_oxygens_on_Hf": 0.29}, "Sc": {"effective_coordination_number": 5.14, "oxygen_bond_angstrom": 2.09, "share_of_its_oxygens_on_Si": 0.21, "share_of_its_oxygens_on_Hf": 0.84}}, "Si_O_Si_bridges": 41, "oxygens_on_one_Si": 14, "O_O_bonds": 0}, "structure_from_the_learned_potentials": {"cell_angstrom": [10.5, 10.5, 29.0], "elements": "O Si O O O O O O Si Si O O O Si O O O Si O O Si O O O Si Si O Si Si Si Si O O O O O O Si Si O Si O Si O O O O O Si Si O O O Si O O O Si O O Si O Si O O Si Si O O O O O Hf O O O Hf O O O O O O O O O Hf O Hf O O O O O O O Hf O O O O O Hf O Hf O O O Hf O Hf Hf Hf O O O Hf O Hf Hf O O O Hf Hf O Hf O Hf O O Hf O O O Hf O Hf Hf Hf O Hf O O O Sc Hg O Sc O O O Hg O Sc O O O O Hg Hg Sc", "tags": "110000110001111101010001101100011000100010010101110001001001010101101000212111222211222212122122111221111212222212121111211221222122111112122111111111111111111111", "positions_angstrom": [[0.605, 5.541, 14.371], [0.622, 1.375, 9.363], [7.84, 9.416, 5.714], [8.157, 5.403, 7.504], [1.144, 0.239, 5.961], [3.814, 4.537, 5.701], [6.57, 8.485, 10.178], [6.583, 0.789, 9.82], [5.002, 1.686, 6.236], [2.759, 5.348, 6.664], [5.724, 2.92, 5.491], [4.16, 9.573, 12.636], [4.355, 9.8, 9.991], [3.69, 8.934, 11.26], [7.146, 3.116, 16.765], [5.672, 5.822, 9.861], [7.448, 3.324, 9.012], [10.134, 5.907, 13.126], [1.737, 1.59, 8.083], [2.128, 8.594, 11.041], [8.158, 5.497, 5.876], [0.932, 2.723, 5.763], [3.029, 6.828, 6.082], [9.353, 5.007, 9.801], [7.365, 7.28, 13.42], [9.995, 9.21, 8.766], [10.062, 8.672, 10.295], [10.493, 4.2, 10.66], [6.322, 9.556, 6.28], [4.019, 7.942, 6.698], [8.679, 4.283, 8.554], [5.063, 2.937, 10.183], [8.708, 6.411, 13.71], [1.177, 5.092, 6.563], [6.14, 9.698, 7.898], [0.122, 8.522, 5.718], [2.351, 1.09, 13.366], [4.744, 5.787, 8.56], [5.435, 4.437, 5.945], [9.903, 0.354, 8.816], [5.895, 4.101, 16.587], [5.652, 0.36, 5.62], [0.051, 3.935, 6.341], [0.415, 9.7, 12.679], [9.838, 3.474, 7.735], [5.322, 3.91, 15.14], [8.956, 8.503, 7.754], [1.645, 0.804, 10.481], [0.595, 8.552, 11.566], [6.176, 2.28, 9.201], [4.578, 7.365, 8.135], [5.369, 8.294, 5.866], [9.338, 4.465, 5.387], [5.913, 7.122, 10.82], [8.583, 6.984, 5.476], [2.973, 9.179, 6.608], [10.387, 2.636, 10.132], [1.333, 9.26, 6.565], [5.412, 1.902, 7.782], [1.467, 4.721, 10.329], [9.041, 8.372, 6.132], [4.374, 7.449, 11.208], [1.845, 1.586, 6.463], [6.796, 6.601, 12.036], [5.596, 4.886, 7.507], [1.006, 0.243, 13.771], [5.927, 9.824, 9.49], [3.397, 1.702, 6.054], [0.316, 7.099, 12.243], [3.217, 5.222, 8.247], [0.969, 8.95, 8.121], [6.674, 5.241, 5.246], [6.495, 7.775, 23.327], [9.59, 0.44, 17.945], [10.451, 6.036, 23.701], [9.274, 6.183, 20.138], [8.076, 9.52, 18.516], [4.122, 2.652, 20.062], [2.393, 9.532, 23.748], [5.198, 9.524, 23.697], [2.711, 4.277, 21.924], [10.492, 4.288, 21.737], [4.187, 0.747, 18.198], [4.707, 3.82, 17.777], [2.393, 6.026, 23.742], [7.967, 0.778, 21.936], [6.493, 0.775, 23.324], [7.639, 9.529, 23.754], [0.304, 4.242, 19.529], [10.498, 0.779, 21.74], [10.375, 1.152, 14.46], [10.443, 2.54, 23.691], [2.717, 0.777, 21.933], [9.414, 2.417, 19.985], [5.248, 7.769, 21.739], [7.97, 7.782, 21.943], [2.8, 6.179, 18.216], [6.497, 5.587, 17.018], [9.335, 9.54, 20.119], [5.241, 4.274, 21.731], [2.387, 2.531, 23.743], [5.268, 0.97, 14.302], [3.491, 0.669, 14.978], [1.28, 6.005, 19.804], [2.928, 2.391, 18.203], [10.5, 7.793, 21.748], [4.592, 9.202, 15.54], [7.964, 4.283, 21.931], [3.831, 6.026, 22.214], [7.634, 2.528, 23.742], [9.082, 6.032, 22.227], [1.244, 4.281, 23.321], [5.238, 7.44, 16.318], [5.246, 0.771, 21.736], [4.116, 9.424, 20.172], [5.196, 6.02, 23.693], [8.086, 6.181, 18.393], [6.783, 7.993, 17.83], [0.261, 7.773, 19.614], [5.494, 7.875, 19.665], [5.192, 2.527, 23.69], [9.162, 4.488, 18.264], [1.364, 9.5, 19.994], [1.249, 7.782, 23.331], [1.244, 0.781, 23.325], [4.04, 5.977, 19.92], [3.833, 9.528, 22.219], [7.639, 6.025, 23.752], [9.077, 2.532, 22.217], [6.226, 7.115, 14.584], [10.449, 9.54, 23.712], [3.828, 2.528, 22.213], [4.226, 7.93, 18.127], [7.096, 0.704, 18.11], [1.667, 0.644, 18.087], [8.339, 2.362, 18.107], [1.673, 7.826, 18.085], [6.489, 4.276, 23.319], [0.311, 0.722, 19.645], [9.086, 9.532, 22.231], [2.718, 7.78, 21.936], [5.449, 4.229, 19.675], [6.784, 2.812, 19.531], [9.324, 7.797, 18.105], [10.082, 2.62, 16.875], [5.616, 0.881, 19.566], [3.37, 1.866, 10.454], [1.425, 2.497, 19.716], [5.737, 9.658, 13.858], [1.655, 10.03, 15.166], [2.605, 2.018, 16.188], [7.487, 8.868, 13.268], [2.661, 5.173, 11.918], [10.051, 4.545, 12.198], [2.891, 9.533, 18.59], [6.673, 9.486, 19.953], [1.88, 4.325, 18.038], [3.723, 6.178, 16.387], [6.604, 6.031, 19.738], [4.038, 4.914, 13.974], [0.041, 4.079, 15.595], [0.532, 0.927, 16.342]]}, "structure_after_r2SCAN": {"cell_angstrom": [10.5, 10.5, 29.0], "elements": "O Si O O O O O O Si Si O O O Si O O O Si O O Si O O O Si Si O Si Si Si Si O O O O O O Si Si O Si O Si O O O O O Si Si O O O Si O O O Si O O Si O Si O O Si Si O O O O O Hf O O O Hf O O O O O O O O O Hf O Hf O O O O O O O Hf O O O O O Hf O Hf O O O Hf O Hf Hf Hf O O O Hf O Hf Hf O O O Hf Hf O Hf O Hf O O Hf O O O Hf O Hf Hf Hf O Hf O O O Sc Hg O Sc O O O Hg O Sc O O O O Hg Hg Sc", "tags": "110000110001111101010001101100011000100010010101110001001001010101101000212111222211222212122122111221111212222212121111211221222122111112122111111111111111111111", "positions_angstrom": [[0.687, 5.639, 14.35], [0.634, 1.353, 9.342], [7.84, 9.416, 5.714], [8.157, 5.403, 7.504], [1.144, 0.239, 5.961], [3.814, 4.537, 5.701], [6.604, 8.466, 10.157], [6.59, 0.782, 9.827], [5.002, 1.686, 6.236], [2.759, 5.348, 6.664], [5.724, 2.92, 5.491], [4.214, 9.646, 12.521], [4.379, 9.747, 9.92], [3.748, 8.908, 11.207], [6.555, 3.251, 16.338], [5.668, 5.806, 9.88], [7.448, 3.324, 9.012], [10.175, 6.016, 13.03], [1.737, 1.59, 8.083], [2.203, 8.565, 10.951], [8.158, 5.497, 5.876], [0.932, 2.723, 5.763], [3.029, 6.828, 6.082], [9.386, 4.979, 9.821], [7.394, 7.474, 13.368], [9.995, 9.21, 8.766], [10.083, 8.669, 10.293], [10.503, 4.165, 10.68], [6.322, 9.556, 6.28], [4.019, 7.942, 6.698], [8.679, 4.283, 8.554], [5.057, 2.898, 10.196], [8.799, 6.594, 13.675], [1.177, 5.092, 6.563], [6.14, 9.698, 7.898], [0.122, 8.522, 5.718], [2.419, 1.158, 13.287], [4.744, 5.787, 8.56], [5.435, 4.437, 5.945], [9.903, 0.354, 8.816], [5.357, 4.292, 16.301], [5.652, 0.36, 5.62], [0.051, 3.935, 6.341], [0.534, 9.675, 12.635], [9.838, 3.474, 7.735], [4.698, 4.24, 14.785], [8.956, 8.503, 7.754], [1.636, 0.73, 10.457], [0.688, 8.569, 11.488], [6.181, 2.267, 9.194], [4.578, 7.365, 8.135], [5.369, 8.294, 5.866], [9.338, 4.465, 5.387], [5.954, 7.118, 10.821], [8.583, 6.984, 5.476], [2.973, 9.179, 6.608], [10.438, 2.615, 10.171], [1.333, 9.26, 6.565], [5.412, 1.902, 7.782], [1.507, 4.698, 10.334], [9.041, 8.372, 6.132], [4.427, 7.419, 11.273], [1.845, 1.586, 6.463], [6.881, 6.656, 12.039], [5.596, 4.886, 7.507], [1.044, 0.346, 13.629], [5.961, 9.811, 9.473], [3.397, 1.702, 6.054], [0.458, 7.096, 12.162], [3.217, 5.222, 8.247], [0.969, 8.95, 8.121], [6.674, 5.241, 5.246], [6.024, 7.957, 23.024], [9.129, 0.571, 17.629], [9.98, 6.218, 23.397], [8.828, 6.292, 19.808], [7.628, 9.694, 18.23], [3.69, 2.78, 19.719], [1.922, 9.715, 23.444], [4.727, 9.706, 23.393], [2.241, 4.459, 21.62], [10.022, 4.47, 21.434], [3.739, 0.918, 17.703], [4.182, 4.051, 17.473], [1.923, 6.209, 23.438], [7.497, 0.96, 21.633], [6.023, 0.958, 23.02], [7.169, 9.711, 23.45], [-0.209, 4.455, 19.246], [10.028, 0.962, 21.437], [10.303, 1.263, 14.114], [9.973, 2.722, 23.388], [2.247, 0.96, 21.629], [8.927, 2.604, 19.618], [4.778, 7.952, 21.435], [7.5, 7.964, 21.639], [2.32, 6.374, 17.989], [5.997, 5.738, 16.743], [8.889, 9.73, 19.813], [4.77, 4.456, 21.428], [1.917, 2.714, 23.439], [5.137, 1.181, 14.277], [3.404, 0.888, 15.074], [0.827, 6.203, 19.509], [2.451, 2.617, 17.933], [10.03, 7.976, 21.444], [4.426, 9.426, 15.381], [7.494, 4.466, 21.627], [3.361, 6.209, 21.911], [7.164, 2.711, 23.439], [8.612, 6.214, 21.923], [0.773, 4.463, 23.017], [4.933, 7.633, 16.078], [4.776, 0.953, 21.432], [3.676, 9.679, 19.809], [4.726, 6.202, 23.389], [7.651, 6.342, 18.107], [6.348, 8.152, 17.542], [-0.194, 7.983, 19.333], [5.037, 8.057, 19.392], [4.722, 2.71, 23.386], [8.7, 4.658, 17.871], [0.917, 9.715, 19.659], [0.779, 7.964, 23.027], [0.774, 0.963, 23.022], [3.571, 6.152, 19.637], [3.363, 9.71, 21.916], [7.169, 6.207, 23.448], [8.607, 2.715, 21.914], [6.21, 7.377, 14.514], [9.979, 9.722, 23.408], [3.357, 2.71, 21.909], [3.782, 8.064, 17.825], [6.608, 0.878, 17.837], [1.222, 0.895, 17.781], [7.807, 2.537, 17.763], [1.213, 8.017, 17.792], [6.019, 4.459, 23.016], [-0.163, 0.937, 19.353], [8.616, 9.715, 21.928], [2.248, 7.962, 21.632], [4.979, 4.434, 19.4], [6.345, 3.105, 19.13], [8.866, 7.966, 17.836], [9.538, 2.677, 16.51], [5.061, 0.982, 19.243], [3.403, 1.729, 10.44], [0.944, 2.733, 19.426], [5.697, 9.896, 13.776], [1.558, 10.239, 15.14], [2.263, 2.452, 15.902], [7.496, 9.052, 13.161], [2.984, 4.584, 11.743], [10.116, 4.577, 12.236], [2.409, 9.718, 18.245], [6.222, 9.648, 19.652], [1.364, 4.548, 17.681], [3.24, 6.406, 16.093], [6.143, 6.22, 19.429], [2.821, 4.865, 14.518], [-0.261, 4.155, 15.456], [0.065, 1.001, 16.066]]}, "run_times": ["melt and quench of 2 cells with the learned potential PET-MAD, 64 runs (162 atoms): 2,800 to 8,957 s each on 4 vCPUs (AMD EPYC, Intel Xeon).", "r²SCAN relaxation, 122 runs (162 atoms): 133 to 1,452 s each on 16 vCPUs (AMD EPYC, Intel Xeon).", "HSE06 single point, 2 runs (162 atoms): 422 to 810 s each on 16 vCPUs (AMD EPYC, Intel Xeon)."]}